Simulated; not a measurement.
{"material": "amorphous Lu₀.₆Hf₀.₄O₁.₂₄N₀.₃₁ on Ge₇Sn", "family": "amorphous insulators on silicon, germanium and other cubic channels", "design": {"channel": "Ge7Sn", "host": "Lu", "guest": "Hf", "share": 0.4, "nitrogen": 0.2}, "what": "one periodic stack of amorphous Lu₀.₆Hf₀.₄O₁.₂₄N₀.₃₁ and Ge₇Sn(001), with two interfaces", "formula": "Hf21Lu31Sn12Ge76N19O76", "method": "A stack is periodic, with two abrupt interfaces on Ge₇Sn(001), and has no native oxide, interlayer, hydrogen or fixed charge. The insulator has just enough extra anions to take the electrons of the faces' cut bonds. The channel is an unstrained, ordered cell of eight atoms, and not a random alloy. The insulator was melted and quenched between the faces by the learned potential PET-MAD, with every mass set to 25 u, under restraints that keep the channel whole, its back bonds free of anions, the anions apart and the film unpolarised. Then r²SCAN relaxed it for up to about eight steps at one k-point, with the channel's inner planes held, and lined up the two sides by the potentials at their atoms. The insulator's edges are medians over 6 cells of the glass alone, which PET-MAD quenched and r²SCAN relaxed. They are from PBE0 with 1/ε∞ of exact exchange, in one snapshot of PET-MAD's zero-point and 300 K vibrations. The channel's edges are HSE06's at r²SCAN's lattice, with the valence edge raised as spin–orbit coupling raises r²SCAN's. The code is our DFT code, but for the channel's lattice and spin–orbit shift and the glass's ε∞, which are VASP's.", "check_against_measurements": {"summary": "This method failed its check, against internal photoemission from one group on 12 channels and photoemission from seven groups on silicon. Between channels, a change in the insulator's conduction edge over the channel's valence edge was 0.68 eV off (root mean square), where 0.5 was allowed and predicting no change gives 0.70. A change of insulator was 0.69 eV off for electrons, against 0.64, and 0.87 for holes, against 0.92. Without silica, both were about twice as far off as predicting no change. Against internal photoemission, the conduction edges of insulators other than silica lay 0.5 eV too low on silicon, on average, and 0.5 eV too high on germanium. Barriers for holes were 0.7 eV too high on average, and Al₂O₃'s and HfO₂'s on silicon 0.9 to 2.3 eV too high. Nine of the alloy channels weren't compared, SiGe among them. The channel's gap, which the barrier for electrons subtracts, is unchecked, as are the density, the permittivity and the bonds.", "properties": {}}, "caveats": ["The potential feels no long-range field, and it sets where the ions near the interface end up, and so the interface's dipole. Melting eight pairs again in r²SCAN moved their mean barriers by up to 0.7 eV, and the standard errors leave that out.", "A stack has a gap if r²SCAN gives it over 0.3 eV at its one k-point. The others are averaged in, and the mean is unsound if they are the majority.", "By our own rule, a cell is partly crystallised if its cations' strongest Bragg peak is over half a perfect crystal's. Glassy ones have 0.15 to 0.4 of it, and some lie between.", "The hybrid's gaps of these glasses can miss those of real films by about 2 eV either way. Silica's is 9.9 eV against a measured 8.9 (Afanas'ev and Stesmans, 2000)."], "caution": "Some of these results are doubtful; see the notes after them.", "this_stack": {"electron_barrier_ev": 2.985, "hole_barrier_ev": 1.575, "r2scan_gap_at_one_k_point_ev": 0.301}, "mean_of_all_stacks": {"electron_barrier_ev": 2.989, "hole_barrier_ev": 1.572, "percent_with_a_gap": 50.0}, "partly_crystallised": false, "strongest_bragg_peak_of_the_cations": 0.259, "mean_atom_of_the_channel_faces": {"bonds_to_insulator_anions": 1.875, "bonds_to_insulator_cations": 0.125, "bonds_along_the_face": 0.125, "share_with_under_four_bonds": 0.188}, "largest_force_left_ev_angstrom": 1.063, "quench_ps": 14.4, "structure_from_learned_potential": {"lattice_angstrom": [[11.592, 0.0, 0.0], [0.0, 11.592, 0.0], [0.0, 0.0, 31.944]], "sites_fractional": [["Ge", 0.9516, 0.9577, 0.4777], ["Ge", 0.2723, 0.2619, 0.4479], ["Ge", 0.9613, 0.4555, 0.457], ["Ge", 0.2225, 0.7847, 0.4745], ["Ge", 0.4363, 0.93, 0.4556], ["Ge", 0.7373, 0.2746, 0.4533], ["Ge", 0.4808, 0.4681, 0.4529], ["Ge", 0.7401, 0.7673, 0.4527], ["Ge", 0.1161, 0.3681, 0.4101], ["Sn", 0.385, 0.106, 0.4057], ["Ge", 0.098, 0.8748, 0.4168], ["Sn", 0.3551, 0.6386, 0.4207], ["Ge", 0.6165, 0.3765, 0.4022], ["Sn", 0.8809, 0.1208, 0.4188], ["Ge", 0.6057, 0.8786, 0.4089], ["Sn", 0.8755, 0.625, 0.4108], ["Ge", 0.0002, 0.2458, 0.3639], ["Ge", 0.2326, 0.9892, 0.3646], ["Ge", 0.0036, 0.7512, 0.3632], ["Ge", 0.2416, 0.4995, 0.3669], ["Ge", 0.5012, 0.248, 0.3597], ["Ge", 0.7454, 0.9981, 0.3664], ["Ge", 0.4936, 0.7455, 0.3649], ["Ge", 0.7462, 0.4995, 0.362], ["Ge", 0.125, 0.125, 0.319], ["Ge", 0.375, 0.375, 0.319], ["Ge", 0.125, 0.625, 0.319], ["Ge", 0.375, 0.875, 0.319], ["Ge", 0.625, 0.125, 0.319], ["Ge", 0.875, 0.375, 0.319], ["Ge", 0.625, 0.625, 0.319], ["Ge", 0.875, 0.875, 0.319], ["Ge", 0.0041, 0.9959, 0.2752], ["Ge", 0.2459, 0.2541, 0.2752], ["Ge", 0.0041, 0.4959, 0.2752], ["Ge", 0.2459, 0.7541, 0.2752], ["Ge", 0.5041, 0.9959, 0.2752], ["Ge", 0.7459, 0.2541, 0.2752], ["Ge", 0.5041, 0.4959, 0.2752], ["Ge", 0.7459, 0.7541, 0.2752], ["Ge", 0.125, 0.375, 0.2283], ["Sn", 0.375, 0.125, 0.2283], ["Ge", 0.125, 0.875, 0.2283], ["Sn", 0.375, 0.625, 0.2283], ["Ge", 0.625, 0.375, 0.2283], ["Sn", 0.875, 0.125, 0.2283], ["Ge", 0.625, 0.875, 0.2283], ["Sn", 0.875, 0.625, 0.2283], ["Ge", 0.0041, 0.2541, 0.1814], ["Ge", 0.2459, 0.9959, 0.1814], ["Ge", 0.0041, 0.7541, 0.1814], ["Ge", 0.2459, 0.4959, 0.1814], ["Ge", 0.5041, 0.2541, 0.1814], ["Ge", 0.7459, 0.9959, 0.1814], ["Ge", 0.5041, 0.7541, 0.1814], ["Ge", 0.7459, 0.4959, 0.1814], ["Ge", 0.125, 0.125, 0.1376], ["Ge", 0.375, 0.375, 0.1376], ["Ge", 0.125, 0.625, 0.1376], ["Ge", 0.375, 0.875, 0.1376], ["Ge", 0.625, 0.125, 0.1376], ["Ge", 0.875, 0.375, 0.1376], ["Ge", 0.625, 0.625, 0.1376], ["Ge", 0.875, 0.875, 0.1376], ["Ge", 0.9929, 0.0013, 0.0938], ["Ge", 0.2573, 0.2437, 0.0925], ["Ge", 0.0099, 0.4975, 0.0901], ["Ge", 0.2472, 0.7509, 0.0905], ["Ge", 0.5038, 0.9922, 0.0916], ["Ge", 0.7408, 0.264, 0.0935], ["Ge", 0.505, 0.4984, 0.0928], ["Ge", 0.7551, 0.751, 0.0938], ["Ge", 0.1543, 0.3792, 0.0467], ["Sn", 0.3704, 0.1064, 0.0391], ["Ge", 0.1109, 0.8767, 0.0483], ["Sn", 0.3785, 0.6161, 0.0405], ["Ge", 0.6336, 0.3912, 0.0427], ["Sn", 0.867, 0.137, 0.0462], ["Ge", 0.6418, 0.8808, 0.0474], ["Sn", 0.897, 0.6469, 0.0415], ["Ge", 0.0268, 0.256, 0.0065], ["Ge", 0.1828, 0.0147, 0.9915], ["Ge", 0.0617, 0.7955, 0.9759], ["Ge", 0.3234, 0.43, 0.9921], ["Ge", 0.5227, 0.2437, 0.0004], ["Ge", 0.7226, 0.0483, 0.9912], ["Ge", 0.5547, 0.7233, 0.0044], ["Ge", 0.7267, 0.5685, 0.9903], ["O", 0.8715, 0.2475, 0.7785], ["Lu", 0.2269, 0.6194, 0.907], ["O", 0.7729, 0.7859, 0.6159], ["Lu", 0.7411, 0.8071, 0.9508], ["O", 0.8898, 0.5202, 0.7374], ["O", 0.0548, 0.7221, 0.5967], ["N", 0.1464, 0.9082, 0.9489], ["O", 0.3384, 0.7595, 0.8796], ["Lu", 0.0501, 0.8925, 0.6921], ["O", 0.6348, 0.5824, 0.5848], ["Lu", 0.9551, 0.9722, 0.9067], ["Lu", 0.4557, 0.4324, 0.9023], ["Lu", 0.6053, 0.6791, 0.6586], ["O", 0.3176, 0.5107, 0.9444], ["O", 0.9469, 0.236, 0.5898], ["O", 0.4575, 0.013, 0.5037], ["O", 0.6803, 0.3542, 0.5607], ["O", 0.9954, 0.3417, 0.9606], ["O", 0.2237, 0.8641, 0.6709], ["N", 0.9738, 0.9156, 0.533], ["Hf", 0.2364, 0.9986, 0.7561], ["Lu", 0.0736, 0.4913, 0.7184], ["Lu", 0.0627, 0.3355, 0.6264], ["Lu", 0.9982, 0.9124, 0.8054], ["O", 0.8242, 0.1102, 0.5373], ["O", 0.6837, 0.8895, 0.5504], ["O", 0.9187, 0.767, 0.6898], ["O", 0.8638, 0.0012, 0.8427], ["Lu", 0.9006, 0.6573, 0.6359], ["Hf", 0.0614, 0.2315, 0.9189], ["O", 0.8556, 0.7911, 0.7843], ["Lu", 0.705, 0.3461, 0.7972], ["Hf", 0.1258, 0.8517, 0.5648], ["O", 0.8028, 0.906, 0.4734], ["O", 0.5127, 0.4474, 0.8305], ["N", 0.7355, 0.6804, 0.4973], ["Lu", 0.5158, 0.779, 0.7579], ["Lu", 0.6901, 0.1403, 0.901], ["Lu", 0.4692, 0.1711, 0.6216], ["Lu", 0.4807, 0.0747, 0.8013], ["O", 0.0654, 0.5274, 0.8878], ["O", 0.0944, 0.3146, 0.7303], ["O", 0.8248, 0.3889, 0.4787], ["O", 0.0607, 0.8508, 0.8625], ["O", 0.1885, 0.219, 0.6416], ["N", 0.6222, 0.9527, 0.7658], ["O", 0.0443, 0.2931, 0.8545], ["Lu", 0.2249, 0.9179, 0.8819], ["Lu", 0.7284, 0.5216, 0.5305], ["Lu", 0.2557, 0.2574, 0.7048], ["Lu", 0.65, 0.0396, 0.5181], ["O", 0.8859, 0.5959, 0.5654], ["Lu", 0.5036, 0.8582, 0.8939], ["O", 0.7254, 0.3095, 0.641], ["O", 0.8758, 0.6635, 0.8574], ["O", 0.1086, 0.0751, 0.8833], ["O", 0.9021, 0.2551, 0.6892], ["Hf", 0.6147, 0.4458, 0.6179], ["O", 0.5474, 0.8038, 0.9553], ["N", 0.2914, 0.5025, 0.8566], ["Hf", 0.8883, 0.6163, 0.7912], ["Lu", 0.4277, 0.6243, 0.8344], ["O", 0.5833, 0.1664, 0.6854], ["O", 0.2295, 0.4423, 0.6781], ["O", 0.1448, 0.0666, 0.5667], ["O", 0.4645, 0.3821, 0.5894], ["N", 0.3617, 0.6623, 0.7734], ["N", 0.1414, 0.0753, 0.7078], ["O", 0.0405, 0.9521, 0.6214], ["O", 0.6998, 0.8022, 0.8882], ["N", 0.0611, 0.1015, 0.7949], ["Hf", 0.1906, 0.6979, 0.7716], ["O", 0.3825, 0.0029, 0.9083], ["Hf", 0.0024, 0.1667, 0.7365], ["O", 0.3276, 0.6274, 0.6295], ["O", 0.1566, 0.7131, 0.5203], ["O", 0.2712, 0.0084, 0.8209], ["O", 0.3814, 0.4018, 0.7437], ["O", 0.1819, 0.6385, 0.7156], ["Hf", 0.9402, 0.6291, 0.9128], ["O", 0.8219, 0.0607, 0.6202], ["O", 0.0383, 0.4809, 0.5015], ["O", 0.5269, 0.8266, 0.6219], ["Hf", 0.4015, 0.3413, 0.8032], ["N", 0.6174, 0.1048, 0.5834], ["O", 0.2336, 0.2514, 0.9019], ["O", 0.1787, 0.4456, 0.5908], ["N", 0.5838, 0.7356, 0.8244], ["O", 0.3928, 0.9225, 0.752], ["O", 0.7509, 0.2325, 0.847], ["O", 0.6734, 0.9548, 0.6759], ["O", 0.4434, 0.7414, 0.6922], ["Hf", 0.3307, 0.4502, 0.6264], ["O", 0.2241, 0.9122, 0.507], ["O", 0.0923, 0.6586, 0.9527], ["Lu", 0.5073, 0.011, 0.7064], ["Hf", 0.9134, 0.1764, 0.8337], ["Lu", 0.2109, 0.0363, 0.6374], ["Hf", 0.7602, 0.2141, 0.5838], ["Lu", 0.5073, 0.3053, 0.5301], ["O", 0.3844, 0.3513, 0.4738], ["O", 0.6952, 0.3785, 0.7303], ["O", 0.3968, 0.0265, 0.6515], ["N", 0.4194, 0.3225, 0.966], ["O", 0.5613, 0.4678, 0.4995], ["N", 0.1259, 0.857, 0.7595], ["N", 0.6157, 0.1482, 0.9696], ["O", 0.545, 0.2519, 0.7806], ["Lu", 0.7768, 0.8581, 0.7225], ["Lu", 0.0756, 0.5704, 0.5553], ["O", 0.5437, 0.5873, 0.8953], ["N", 0.7774, 0.5937, 0.9352], ["N", 0.3793, 0.1966, 0.8426], ["O", 0.5871, 0.01, 0.8596], ["O", 0.542, 0.2621, 0.8997], ["Lu", 0.8238, 0.7762, 0.5479], ["Hf", 0.6862, 0.6353, 0.8649], ["O", 0.219, 0.3222, 0.8031], ["O", 0.3847, 0.1773, 0.5614], ["N", 0.7775, 0.9893, 0.9423], ["O", 0.8959, 0.0195, 0.7186], ["O", 0.9064, 0.16, 0.9022], ["O", 0.7501, 0.5436, 0.6549], ["Hf", 0.288, 0.0674, 0.5303], ["Hf", 0.3545, 0.7962, 0.6389], ["Lu", 0.5268, 0.3296, 0.7105], ["O", 0.3635, 0.1404, 0.7461], ["O", 0.3972, 0.2979, 0.6615], ["Hf", 0.9642, 0.0614, 0.5778], ["O", 0.7548, 0.5245, 0.8161], ["Hf", 0.8197, 0.4155, 0.6902], ["O", 0.9296, 0.7965, 0.9398], ["Hf", 0.1951, 0.1706, 0.8363], ["Lu", 0.7682, 0.1249, 0.6802], ["Lu", 0.3606, 0.5744, 0.7094], ["O", 0.6343, 0.2147, 0.4888], ["Hf", 0.3934, 0.1753, 0.9054], ["O", 0.2813, 0.8919, 0.5898], ["Hf", 0.1351, 0.4505, 0.8358], ["Lu", 0.7045, 0.8965, 0.824], ["N", 0.0956, 0.1378, 0.975], ["N", 0.5071, 0.5011, 0.6658], ["Hf", 0.6638, 0.9291, 0.611], ["N", 0.0676, 0.572, 0.7933], ["O", 0.6605, 0.7205, 0.7196], ["O", 0.9768, 0.4793, 0.6596], ["O", 0.2241, 0.1745, 0.4895]]}, "structure_after_r2scan": {"lattice_angstrom": [[11.592, 0.0, 0.0], [0.0, 11.592, 0.0], [0.0, 0.0, 31.944]], "sites_fractional": [["Ge", 0.9489, 0.9634, 0.4734], ["Ge", 0.276, 0.2546, 0.448], ["Ge", 0.9612, 0.4504, 0.4564], ["Ge", 0.2068, 0.7745, 0.4715], ["Ge", 0.4425, 0.9195, 0.4576], ["Ge", 0.7317, 0.278, 0.4529], ["Ge", 0.4793, 0.4673, 0.4522], ["Ge", 0.739, 0.7797, 0.4542], ["Ge", 0.1201, 0.3669, 0.4087], ["Sn", 0.3906, 0.0988, 0.4053], ["Ge", 0.0892, 0.8718, 0.4159], ["Sn", 0.3562, 0.6419, 0.4226], ["Ge", 0.6112, 0.3761, 0.4015], ["Sn", 0.8769, 0.1301, 0.4195], ["Ge", 0.6091, 0.8862, 0.405], ["Sn", 0.8715, 0.62, 0.4114], ["Ge", 0.0017, 0.2463, 0.3633], ["Ge", 0.2312, 0.9869, 0.3652], ["Ge", 0.998, 0.7489, 0.3626], ["Ge", 0.245, 0.5032, 0.3668], ["Ge", 0.4987, 0.2459, 0.359], ["Ge", 0.7523, 0.0027, 0.365], ["Ge", 0.494, 0.7463, 0.3646], ["Ge", 0.7423, 0.4982, 0.3616], ["Ge", 0.125, 0.125, 0.319], ["Ge", 0.375, 0.375, 0.319], ["Ge", 0.125, 0.625, 0.319], ["Ge", 0.375, 0.875, 0.319], ["Ge", 0.625, 0.125, 0.319], ["Ge", 0.875, 0.375, 0.319], ["Ge", 0.625, 0.625, 0.319], ["Ge", 0.875, 0.875, 0.319], ["Ge", 0.0041, 0.9959, 0.2752], ["Ge", 0.2459, 0.2541, 0.2752], ["Ge", 0.0041, 0.4959, 0.2752], ["Ge", 0.2459, 0.7541, 0.2752], ["Ge", 0.5041, 0.9959, 0.2752], ["Ge", 0.7459, 0.2541, 0.2752], ["Ge", 0.5041, 0.4959, 0.2752], ["Ge", 0.7459, 0.7541, 0.2752], ["Ge", 0.125, 0.375, 0.2283], ["Sn", 0.375, 0.125, 0.2283], ["Ge", 0.125, 0.875, 0.2283], ["Sn", 0.375, 0.625, 0.2283], ["Ge", 0.625, 0.375, 0.2283], ["Sn", 0.875, 0.125, 0.2283], ["Ge", 0.625, 0.875, 0.2283], ["Sn", 0.875, 0.625, 0.2283], ["Ge", 0.0041, 0.2541, 0.1814], ["Ge", 0.2459, 0.9959, 0.1814], ["Ge", 0.0041, 0.7541, 0.1814], ["Ge", 0.2459, 0.4959, 0.1814], ["Ge", 0.5041, 0.2541, 0.1814], ["Ge", 0.7459, 0.9959, 0.1814], ["Ge", 0.5041, 0.7541, 0.1814], ["Ge", 0.7459, 0.4959, 0.1814], ["Ge", 0.125, 0.125, 0.1376], ["Ge", 0.375, 0.375, 0.1376], ["Ge", 0.125, 0.625, 0.1376], ["Ge", 0.375, 0.875, 0.1376], ["Ge", 0.625, 0.125, 0.1376], ["Ge", 0.875, 0.375, 0.1376], ["Ge", 0.625, 0.625, 0.1376], ["Ge", 0.875, 0.875, 0.1376], ["Ge", 0.9927, 0.0014, 0.0933], ["Ge", 0.2578, 0.2413, 0.0926], ["Ge", 0.0162, 0.4908, 0.0919], ["Ge", 0.2411, 0.7587, 0.0925], ["Ge", 0.5042, 0.9912, 0.0909], ["Ge", 0.7466, 0.2606, 0.0942], ["Ge", 0.5053, 0.5005, 0.0948], ["Ge", 0.7524, 0.7528, 0.0939], ["Ge", 0.1566, 0.3783, 0.0477], ["Sn", 0.3769, 0.1114, 0.0377], ["Ge", 0.1122, 0.8811, 0.0474], ["Sn", 0.3787, 0.6313, 0.0467], ["Ge", 0.6386, 0.3945, 0.0481], ["Sn", 0.8747, 0.1407, 0.0442], ["Ge", 0.6467, 0.8873, 0.0461], ["Sn", 0.8646, 0.6045, 0.0465], ["Ge", 0.0349, 0.2587, 0.0049], ["Ge", 0.1856, 0.0133, 0.9895], ["Ge", 0.0533, 0.7997, 0.976], ["Ge", 0.3233, 0.4557, 0.0009], ["Ge", 0.5274, 0.2573, 0.0035], ["Ge", 0.7262, 0.0609, 0.9896], ["Ge", 0.5467, 0.7311, 0.0068], ["Ge", 0.7039, 0.5669, 0.989], ["O", 0.8518, 0.2451, 0.7809], ["Lu", 0.2154, 0.621, 0.9088], ["O", 0.7707, 0.7722, 0.6144], ["Lu", 0.7261, 0.8126, 0.951], ["O", 0.8791, 0.5107, 0.7403], ["O", 0.0264, 0.7282, 0.5884], ["N", 0.1318, 0.9122, 0.9474], ["O", 0.3249, 0.7528, 0.8791], ["Lu", 0.0357, 0.884, 0.6902], ["O", 0.6318, 0.5811, 0.5827], ["Lu", 0.9402, 0.9673, 0.9064], ["Lu", 0.4144, 0.4138, 0.9101], ["Lu", 0.5943, 0.6743, 0.658], ["O", 0.3016, 0.5235, 0.9515], ["O", 0.9398, 0.2351, 0.5926], ["O", 0.4638, 0.0063, 0.5041], ["O", 0.6759, 0.3507, 0.5604], ["O", 0.0025, 0.3412, 0.959], ["O", 0.2094, 0.8544, 0.6684], ["N", 0.9718, 0.92, 0.5282], ["Hf", 0.2297, 0.9831, 0.7502], ["Lu", 0.0614, 0.4829, 0.7205], ["Lu", 0.0608, 0.3394, 0.6263], ["Lu", 0.9865, 0.9081, 0.804], ["O", 0.8225, 0.1177, 0.537], ["O", 0.7025, 0.8845, 0.5481], ["O", 0.9102, 0.7524, 0.6891], ["O", 0.8495, 0.9993, 0.8429], ["Lu", 0.8898, 0.6405, 0.6368], ["Hf", 0.0808, 0.2362, 0.9169], ["O", 0.8471, 0.7789, 0.7864], ["Lu", 0.6832, 0.3398, 0.7991], ["Hf", 0.1194, 0.8547, 0.561], ["O", 0.7951, 0.9236, 0.4682], ["O", 0.5051, 0.427, 0.8184], ["N", 0.7669, 0.6813, 0.4949], ["Lu", 0.5094, 0.7669, 0.7603], ["Lu", 0.6529, 0.1329, 0.8995], ["Lu", 0.464, 0.1526, 0.6212], ["Lu", 0.4761, 0.0546, 0.7955], ["O", 0.0525, 0.5256, 0.8899], ["O", 0.0827, 0.3045, 0.729], ["O", 0.8218, 0.3909, 0.4782], ["O", 0.0449, 0.8572, 0.8633], ["O", 0.1782, 0.214, 0.6395], ["N", 0.621, 0.9301, 0.7649], ["O", 0.0466, 0.2881, 0.8529], ["Lu", 0.2165, 0.9123, 0.8782], ["Lu", 0.7263, 0.5189, 0.5298], ["Lu", 0.2446, 0.2533, 0.7025], ["Lu", 0.6588, 0.0374, 0.5167], ["O", 0.882, 0.5741, 0.5661], ["Lu", 0.489, 0.8414, 0.8919], ["O", 0.6993, 0.3007, 0.6432], ["O", 0.8654, 0.6566, 0.8606], ["O", 0.1571, 0.0934, 0.8825], ["O", 0.8788, 0.2464, 0.6929], ["Hf", 0.6055, 0.4442, 0.6159], ["O", 0.5333, 0.7944, 0.9556], ["N", 0.2797, 0.501, 0.8623], ["Hf", 0.88, 0.6058, 0.7948], ["Lu", 0.4221, 0.5951, 0.833], ["O", 0.5696, 0.1352, 0.6849], ["O", 0.2193, 0.4351, 0.6753], ["O", 0.1404, 0.0619, 0.5633], ["O", 0.455, 0.3919, 0.5846], ["N", 0.3516, 0.6522, 0.7732], ["N", 0.1265, 0.0662, 0.7048], ["O", 0.0334, 0.9457, 0.6166], ["O", 0.6868, 0.7946, 0.8896], ["N", 0.0362, 0.0945, 0.7947], ["Hf", 0.1801, 0.6902, 0.7718], ["O", 0.3742, 0.9812, 0.9082], ["Hf", 0.9882, 0.1573, 0.7355], ["O", 0.3166, 0.6302, 0.6246], ["O", 0.1448, 0.7095, 0.5177], ["O", 0.2493, 0.9839, 0.8151], ["O", 0.3769, 0.3835, 0.7367], ["O", 0.174, 0.6258, 0.7166], ["Hf", 0.9291, 0.6245, 0.9158], ["O", 0.8191, 0.0546, 0.6195], ["O", 0.0414, 0.4724, 0.5003], ["O", 0.5249, 0.8406, 0.6254], ["Hf", 0.3931, 0.3154, 0.7955], ["N", 0.6173, 0.0962, 0.5825], ["O", 0.2539, 0.2855, 0.9122], ["O", 0.1705, 0.4468, 0.5895], ["N", 0.5711, 0.7229, 0.827], ["O", 0.3951, 0.9299, 0.747], ["O", 0.738, 0.2326, 0.8535], ["O", 0.6877, 0.9338, 0.674], ["O", 0.4326, 0.7418, 0.6905], ["Hf", 0.3284, 0.451, 0.6246], ["O", 0.2303, 0.9046, 0.502], ["O", 0.078, 0.6592, 0.9555], ["Lu", 0.5126, 0.9615, 0.695], ["Hf", 0.8999, 0.1758, 0.8353], ["Lu", 0.1963, 0.0339, 0.6367], ["Hf", 0.7536, 0.2117, 0.5861], ["Lu", 0.5026, 0.3022, 0.5293], ["O", 0.3834, 0.3502, 0.4731], ["O", 0.6773, 0.3814, 0.7322], ["O", 0.3783, 0.0161, 0.6516], ["N", 0.4356, 0.3652, 0.9791], ["O", 0.5612, 0.4674, 0.4984], ["N", 0.1118, 0.8475, 0.7569], ["N", 0.6252, 0.1694, 0.9721], ["O", 0.5358, 0.2237, 0.7738], ["Lu", 0.7712, 0.8407, 0.7251], ["Lu", 0.07, 0.5661, 0.5537], ["O", 0.5342, 0.5515, 0.8916], ["N", 0.7634, 0.5908, 0.9367], ["N", 0.3681, 0.1766, 0.8377], ["O", 0.5713, 0.9988, 0.8568], ["O", 0.5018, 0.2419, 0.9051], ["Lu", 0.8449, 0.7676, 0.551], ["Hf", 0.6748, 0.622, 0.867], ["O", 0.2152, 0.3294, 0.8024], ["O", 0.3845, 0.1712, 0.5604], ["N", 0.7604, 0.9934, 0.9397], ["O", 0.8867, 0.007, 0.7194], ["O", 0.9356, 0.1476, 0.9008], ["O", 0.7376, 0.5344, 0.6554], ["Hf", 0.2906, 0.0573, 0.5305], ["Hf", 0.3429, 0.7953, 0.637], ["Lu", 0.5253, 0.3133, 0.705], ["O", 0.3063, 0.1509, 0.7591], ["O", 0.3933, 0.2878, 0.6566], ["Hf", 0.9605, 0.065, 0.5756], ["O", 0.7469, 0.5128, 0.8197], ["Hf", 0.8058, 0.4093, 0.6938], ["O", 0.9142, 0.7958, 0.9441], ["Hf", 0.1861, 0.1606, 0.8216], ["Lu", 0.7587, 0.1082, 0.6813], ["Lu", 0.3515, 0.5651, 0.7096], ["O", 0.6314, 0.2126, 0.488], ["Hf", 0.3588, 0.1522, 0.8978], ["O", 0.2763, 0.8914, 0.5861], ["Hf", 0.1295, 0.4481, 0.8382], ["Lu", 0.6967, 0.8856, 0.8252], ["N", 0.1092, 0.1434, 0.9753], ["N", 0.4921, 0.5, 0.6619], ["Hf", 0.6742, 0.9209, 0.6085], ["N", 0.0591, 0.5681, 0.7953], ["O", 0.6467, 0.7087, 0.7196], ["O", 0.964, 0.4711, 0.6621], ["O", 0.2306, 0.1673, 0.4895]]}, "definitions": "The barrier for holes is the channel's valence edge less the insulator's, and that for electrons is the insulator's conduction edge less the channel's. By our own rule, the glass's valence edge passes over one filled level for every 20 anions, which in oxides usually puts it 0.2 to 0.7 eV under the highest, and with nitrogen can put it further. Its conduction edge passes over up to as many empty levels that are spread over fewer than ten atoms.", "notes_on_the_results": {"caveats": ["The channel has next to no gap in this calculation, and any that the real one has would lower the barrier for electrons."]}, "run_times": ["r²SCAN and HSE06 on the channel's crystal in our DFT code (8 atoms): 55 s on 16 vCPUs (Intel Xeon).", "melt, quench and vibrations of the glass with PET-MAD, 6 runs (102 atoms): 1,607 to 2,399 s each on 4 vCPUs (AMD EPYC).", "r²SCAN relaxation of the glass in our DFT code, 6 runs (102 atoms): 269 to 1,054 s each on 16 vCPUs (AMD EPYC).", "levels of the glass in our DFT code, once with HSE06 and twice with dielectric-dependent PBE0, 6 runs (102 atoms): 591 to 1,248 s each on 16 vCPUs (AMD EPYC, Intel Xeon).", "melt and quench of the insulator on the channel with PET-MAD, 10 runs (235 atoms): 944 to 1,644 s each on 16 vCPUs (AMD EPYC).", "r²SCAN relaxation of the stack in our DFT code, 10 runs (235 atoms): 434 to 1,047 s each on 16 vCPUs (AMD EPYC, Intel Xeon)."]}